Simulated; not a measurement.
{"formula": "TlSmTe2", "space_group": "R-3m", "property": "phonon spectrum", "method": {"name": "harmonic phonons by finite displacements in r²SCAN+rVV10", "program": "Our DFT code for the forces and phonopy 4.13 for the interpolation, with our own scripts for the force constants and sums", "known_error": "In our tests of r²SCAN on insulators without moments, the highest optical frequency at Γ, without any longitudinal shift, was typically 1.3% from the measured one (91 crystals) and the entropy at 298 K 1.2% (62), with nine in ten within about 6 and 4%, but one soft polar mode was 30% too low."}, "notes": ["The force constants are from frozen waves at 4 distinct wavevectors, on a superlattice that is at least 8 Å across.", "The LO–TO splitting is from Born charges and ε∞ found by perturbation theory in our DFT code with r²SCAN.", "The optical frequencies at Γ are without the shift of the longitudinal modes.", "On a superlattice under 10 Å across the displacements may be off by 5% or more, since it has few of the long waves on which they rest.", "The sums over the modes are given whether or not the crystal survives to each temperature, and leave out anharmonicity and thermal expansion.", "The sums also lack the part of the 4f electrons that are held in the core.", "An instability between the calculated wavevectors could be missed, as could a weak one to a uniform strain.", "The Debye temperature is that of a Debye spectrum with the same mean frequency, and can lie far from the usual one, which rests on the sound waves.", "The dispersion's lines are in the reciprocal axes of the conventional cell, and run from Γ up to the wave that doubles the primitive cell. A point with * is interpolated, which is least sure for the lowest branches, and can make a real mode imaginary. At ζ = 0 the longitudinal modes have their shift for that direction. On a superlattice under 10 Å across, a low mode with * can be off by half or more, as one was in our test of HfVGe.", "Wavevectors q are in the reciprocal axes of the conventional cell.", "The vibrations are calculated without spin–orbit coupling, which can shift them with such heavy atoms.", "Our tests of these vibrations against measurement had no crystal with a partly filled 4f shell in the core.", "The remaining notes are on the crystal's structure and ground state.", "Sm is calculated as trivalent, with its 4f electrons held in the core, so their moment and levels are left out. Its PAW file is pslibrary's, regenerated with an added f projector that was set by agreement with VASP.", "Sm's empty 4f level may really lie below the conduction band, and narrow the gap.", "Without spin–orbit coupling, a narrow gap in r²SCAN+rVV10 of a compound of Sb, Te, Hg or Tl can be too wide as well as too narrow.", "With spin–orbit coupling a gap in r²SCAN+rVV10 is usually too narrow, so it needn't be nearer the real one than the gap without.", "The ground state's values with spin–orbit coupling are our DFT code's without it, plus the changes that VASP finds in r²SCAN, since our DFT code can't add it with our PAW files that hold 4f electrons in the core."], "caution": "The crystal's structure or ground state is in some doubt; see the notes after the results.", "values": {"has_imaginary_modes": false, "highest_frequency_cm-1": 161, "optical_frequencies_at_gamma_cm-1": [45, 45, 62, 96, 96, 105, 105, 117, 143], "highest_longitudinal_frequency_at_gamma_cm-1": 161, "frequencies_at_zone_boundary_cm-1": {"q = (0, 1/2, 1)": [32, 33, 40, 59, 60, 86, 95, 101, 105, 113, 116, 134], "q = (0, 0, 3/2)": [35, 35, 35, 35, 49, 61, 94, 94, 107, 107, 121, 160], "q = (1/2, 0, 1/2)": [37, 40, 49, 56, 59, 84, 90, 93, 106, 116, 116, 142]}, "dispersion_cm-1": {"(ζ, 0, 0)": {"ζ = 0": [0, 0, 0, 45, 47, 62, 96, 96, 105, 117, 143, 150], "ζ = 3/8*": [36, 41, 43, 57, 58, 81, 91, 98, 107, 112, 117, 143], "ζ = 3/4*": [28, 33, 44, 52, 59, 72, 90, 105, 108, 112, 129, 135], "ζ = 9/8*": [29, 34, 42, 43, 48, 62, 92, 97, 108, 113, 125, 152], "ζ = 3/2": [32, 33, 40, 59, 60, 86, 95, 101, 105, 113, 116, 134]}, "(ζ, ζ, 0)": {"ζ = 0": [0, 0, 0, 45, 47, 62, 96, 96, 105, 117, 143, 150], "ζ = 1/6*": [32, 39, 41, 56, 61, 71, 92, 93, 109, 113, 128, 141], "ζ = 1/4*": [37, 39, 40, 55, 73, 80, 91, 92, 110, 115, 124, 131], "ζ = 1/3*": [38, 41, 42, 53, 81, 82, 94, 94, 102, 116, 124, 124], "ζ = 1/2": [32, 33, 40, 59, 60, 86, 95, 101, 105, 113, 116, 134]}, "(0, 0, ζ)": {"ζ = 0": [0, 0, 0, 45, 45, 85, 96, 96, 105, 105, 117, 161], "ζ = 3/8*": [10, 10, 14, 44, 44, 82, 96, 96, 106, 106, 118, 161], "ζ = 3/4*": [20, 20, 28, 43, 43, 76, 95, 95, 106, 106, 119, 160], "ζ = 9/8*": [28, 28, 40, 40, 41, 67, 94, 94, 106, 106, 121, 160], "ζ = 3/2": [35, 35, 35, 35, 49, 61, 94, 94, 107, 107, 121, 160]}}, "density_of_states": {"bin_width_cm-1": 10, "percent_of_modes": [0, 0, 2, 14, 11, 9, 6, 4, 5, 16, 8, 13, 5, 6, 2, 0, 0]}, "mean_frequency_cm-1": 81, "mean_frequency_by_element_cm-1": {"Tl": 43, "Sm": 96, "Te": 93}, "debye_temperature_of_the_mean_frequency_K": 156, "widest_gap_cm-1": 0, "zero_point_energy_meV_per_atom": 15.1, "vibrational_free_energy_meV_per_atom": {"50 K": 13, "100 K": 3, "200 K": -32, "298 K": -80, "600 K": -270, "1000 K": -582}, "vibrational_entropy_J_per_K_mol_atoms": {"50 K": 11.8, "100 K": 25.2, "200 K": 41.4, "298 K": 51.1, "600 K": 68.4, "1000 K": 81.1}, "isochoric_heat_capacity_J_per_K_mol_atoms": {"50 K": 16.0, "100 K": 22.0, "200 K": 24.1, "298 K": 24.6, "600 K": 24.9, "1000 K": 24.9}, "isochoric_specific_heat_at_298_K_J_per_g_K": 0.161, "mean_on_site_force_constant_N_per_m": {"Tl": 25, "Sm": 92, "Te": 70}, "rms_displacement_along_one_axis_at_298_K_Å": {"Tl": 0.15, "Sm": 0.101, "Te": 0.102}, "rms_displacement_along_one_axis_at_0_K_Å": {"Tl": 0.045, "Sm": 0.038, "Te": 0.04}, "rms_displacement_by_axis_at_298_K_Å": {"Tl": {"c": 0.145, "perpendicular to c": 0.152}, "Sm": {"c": 0.113, "perpendicular to c": 0.094}, "Te": {"c": 0.106, "perpendicular to c": 0.101}}}, "structure": {"cell": {"a": 4.476, "c": 24.247}, "sites": [["Tl", "3a", 0, 0, 0], ["Sm", "3b", 0, 0, 0.5], ["Te", "6c", 0, 0, 0.2401]], "relaxed_in": "r²SCAN+rVV10", "starting_structure": "a calculated one from the Materials Project"}, "ground_state": {"method": "r²SCAN+rVV10", "program": "our DFT code", "energy_above_hull_meV_per_atom": 0, "magnetic_order_without_4f_moments": "none"}, "notes_on_the_results": {"notes": ["The zone's boundary is listed only where a wave doubles the cell. The softest mode there has 68% of its kinetic energy on Tl, 20% on Te and 12% on Sm. Tl moves furthest.", "The spectrum has no gap wider than 6 cm⁻¹.", "The remaining notes are on the crystal's structure and ground state.", "The ground state's band edges weren't searched for again with spin–orbit coupling, so its gap with that may be too wide."]}, "run_times": {"this_property": ["Our DFT code, r²SCAN+rVV10 single point (4 atoms, 400 k-points): 9 s on 4 vCPUs (AMD EPYC).", "Our DFT code, r²SCAN+rVV10 single point, 18 runs: from 13 s (4 atoms, 400 k-points) to 28 s (8 atoms, 200 k-points) on 16 vCPUs (AMD EPYC), summing to 6.2 min.", "Our DFT code, r²SCAN DFPT permittivity and Born charges with their ground state (4 atoms, 196 k-points, 256-point k-mesh for the field's response in a reduced basis, 2,160-point k-mesh for the sum of the electric susceptibility): 2.7 min on 4 vCPUs (AMD EPYC).", "phonopy, phonon spectrum and thermal properties from given force constants (4 atoms): 2 s on 4 vCPUs (Intel Xeon).", "phonopy, phonon density of states from given force constants (4 atoms): 2 s on 4 vCPUs (Intel Xeon).", "phonopy, phonon dispersion from given force constants (4 atoms): 1 s on 4 vCPUs (Intel Xeon).", "Together these used 1.8 vCPU-hours."]}}